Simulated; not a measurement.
{"formula": "Fr2PoCl6", "space_group": "Fm-3m", "property": "refractive index and optical absorption", "method": {"name": "r²SCAN+rVV10 by independent particles, moved to HSE06's gap, without excitons, local fields, phonons or spin–orbit coupling", "program": "dft", "known_error": "In our tests on 54 crystals with direct gaps over 1.2 eV, it missed the refractive index measured below the gap by 3% on average, while Abbe numbers were about a quarter too high, and absorption near the edge was often only half the measured."}, "notes": ["The onsets share the error of HSE06's gap. We have no test against measurement on compounds of Po or At, and in our tests on 56 of Tl, Pb or Bi, HSE06 without spin–orbit coupling missed the measured gap by 0.5 eV on average, and was usually too wide.", "The remaining notes are on the crystal's structure and ground state.", "Nearly all the compounds of Fr and Po from which the hull is built are copies of like elements' compounds, so a missing competing phase is likelier than usual.", "Without spin–orbit coupling, the gap in r²SCAN+rVV10 of a compound of Pb, Bi or Po can be far wider than the real one, as it is in PbTe and Bi₂Te₃.", "With spin–orbit coupling a gap in r²SCAN+rVV10 is usually too narrow, so it needn't be nearer the real one than the gap without."], "caution": "Some of these results are doubtful; see the notes after them.", "structure": {"cell": {"a": 10.579}, "sites": [["Fr", "8c", 0.25, 0.25, 0.25], ["Po", "4a", 0, 0, 0], ["Cl", "24e", 0.2469, 0, 0]], "relaxed_in": "r²SCAN+rVV10", "starting_structure": "a guess, made by putting other elements into another crystal's structure, with its cell estimated from like compounds, by learned potentials and a fit to DFT's volumes"}, "values": {"refractive_index_at_long_wavelengths": 1.94, "electronic_permittivity": 3.76, "refractive_index_at_589_nm": 2.0, "abbe_number": 19, "onset_of_direct_absorption_at_1_per_μm_eV": 4.3, "onset_above_band_gap_eV": 0.21, "onset_of_direct_absorption_at_10_per_μm_eV": 4.37, "direct_absorption_at_589_nm_per_μm": 0, "efficiency_of_an_ideal_solar_cell_0.5_μm_thick_by_direct_absorption_percent": 0.0}, "ground_state": {"method": "r²SCAN+rVV10", "program": "dft", "energy_above_hull_meV_per_atom": 0, "magnetic_order": "none"}, "notes_on_the_results": {"notes": ["Every transition is moved up by 0.54 eV, which makes the least direct gap 4.30 eV, as in HSE06. The band gap in HSE06 is 4.09 eV, and without phonons nothing is absorbed between the two.", "The transition across r²SCAN+rVV10's least direct gap, at L, is allowed: its Kane energy 2|p|²/m is 1.71 eV, as a mean over polarisations.", "Up to 11 eV, the mean ε₂, smoothed by 0.1 eV, has peaks of 7.1 at 5.0 eV, 6.5 at 6.0 eV and 4.7 at 10.0 eV.", "Spin–orbit coupling, which is left out, narrows the least direct gap by 1.01 eV, and may move the onsets by as much. A solar cell's efficiency could be far from this one."]}, "run_times": {"this_property": ["HSE06 single point with band energies (9 atoms, 16 k-points, bands at 2 k-points): 28 s on 16 vCPUs (Intel Xeon).", "r²SCAN+rVV10 single point with independent-particle optics, 2 runs (9 atoms, 4×4×4 k-mesh): 30 s (1 k-point for the optics, 25 empty bands) and 2.7 min (52 empty bands, k·p interpolation between the k-points) on 4 vCPUs (Intel Xeon).", "Together these used 20 vCPU-minutes."]}}